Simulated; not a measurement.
{"formula": "V2WCr", "space_group": "P4/mmm", "property": "plasma frequency and Fermi velocity", "method": {"name": "r²SCAN", "program": "The DFT code and BoltzTraP2 26.3.1", "known_error": "In our tests on 28 metals, its plasma frequencies missed the measured ones by 13% in the median and were mostly too high, most of all in the magnets Fe and FeSn, at 1.7 and 2.6 times the measured."}, "notes": ["BoltzTraP2 interpolated the bands from 459 irreducible k-points. The sums over the Fermi surface are at 300 K, without spin–orbit coupling. The plasma frequency is Drude's, unscreened. All electrons are taken to have one mean free path λ, which isn't calculated. Correlations that make electrons heavier are left out.", "These are the figures of the magnetic order that is given, and can change much with that order.", "The remaining notes are on the crystal's structure and ground state.", "r²SCAN puts the magnetic metals Cr, Fe and Co too low in energy beside many of their compounds, so one that has been made can seem unstable, most of all where that element is among its competing phases.", "r²SCAN can give a metal moments that are too large, or that the real one lacks, and can choose the wrong order."], "structure": {"cell": {"a": 3.006, "c": 6.038}, "sites": [["V", "2g", 0, 0, 0.2584], ["W", "1c", 0.5, 0.5, 0], ["Cr", "1d", 0.5, 0.5, 0.5]], "relaxed_in": "r²SCAN", "starting_structure": "a calculated one from the Alexandria database"}, "values": {"plasma_frequency_eV": 5.59, "rms_fermi_velocity_1e5_m_per_s": 4.17, "resistivity_times_mean_free_path_1e-16_ohm_m2": 7.49, "lowest_plasma_frequency_eV": 4.06, "highest_plasma_frequency_eV": 6.22, "resistivity_times_mean_free_path_along_best_axis_1e-16_ohm_m2": 5.98, "resistivity_times_mean_free_path_along_worst_axis_1e-16_ohm_m2": 15.2}, "ground_state": {"method": "r²SCAN", "program": "dft", "energy_above_hull_meV_per_atom": 43, "magnetic_order": "antiferromagnetic"}, "notes_on_the_results": {"notes": ["The plasma frequency is 6.22 eV in the ab plane and 4.06 along c, with a root mean square of 5.59. On their own k-mesh, these sums have 0.94 states per eV and atom at the Fermi level.", "The resistivity times λ is 5.98 × 10⁻¹⁶ Ω m² in the ab plane and 15.2 along c, with a harmonic mean of 7.49."]}, "run_times": {"this_property": ["r²SCAN single point with band energies, 5 runs (8 atoms, 1,936 k-points, spin-polarised): from 17 s (bands at 459 k-points) to 47 s (bands at 84 k-points) on 16 vCPUs, summing to 2.6 min.", "BoltzTraP2, band interpolation and Boltzmann transport, 3 runs (8 atoms, 18 bands): from 9 s (84 irreducible k-points) to 10 s (459 irreducible k-points) on 4 vCPUs (Intel Xeon), summing to 28 s.", "Together these used 44 vCPU-minutes."]}}